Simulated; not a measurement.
{"property": "hyperfine couplings of a paramagnetic defect, as ESR and ENDOR would see them", "host": "wurtzite AlN", "formula": "AlN", "defect": "a vacancy of N", "symbol": "v_N", "charge": 0, "spin_S": "1/2", "method": "Every coupling is calculated by DFT, and not measured, in the plane-wave PAW program VASP 6.6.1 (a patched build), with the tensors as in Szász, Hornos, Marsman and Gali (Phys. Rev. B 88, 075202). Each is under its method's name: the screened hybrid HSE06; DD-PBE0, an unscreened hybrid with a share of 1/ε∞ = 0.236 of exact exchange (with ε∞ from r²SCAN in our DFT code); the meta-GGA r²SCAN; or the GGA PBEsol. With less exact exchange a trapped carrier tends to spread further. The cell has 160 sites, on r²SCAN's lattice from our DFT code, with the Γ point alone, a cutoff of 400 eV and the PAW files Al_GW and N. The starting structure and the spin came from an earlier search over sites, shapes and spins, in r²SCAN and HSE06 in our DFT code. HSE06 relaxed it at that spin, aiming at forces under 0.05 eV/Å. Each method was then made self-consistent at that one structure and spin, from HSE06's orbitals. To show the one k-point's error, which is probably smaller in the hybrids, PBEsol was also run on a 2×2×2 Monkhorst–Pack mesh. The contact term includes VASP's perturbative term for the core's polarisation at N, which VASP finds with a GGA's potential in every method. It leaves out the frozen core's polarisation at Al. The calculation is scalar-relativistic, with no spin–orbit coupling, and so has no g shift and no orbital term. It has no vibrations either. Nuclear spins, moments and abundances are from EasySpin's table, after Stone (IAEA INDC(NDS)-0658 and 0650).", "lab_check": "For nuclei other than transition-metal guests' own, the method passed its check against 73 measured couplings of 45 centres: HSE06's median error in a coupling's size was 7%, with 65 within 30%. DD-PBE0's was 7%, r²SCAN's 10% and PBEsol's 19%. HSE06's median error in 16 measured quadrupole couplings' sizes was 8%, and 58 of 71 centres had the point group of their source's model. Signs weren't checked, and many of the measured values were read from abstracts or from others' tables. Another 8 measured centres have no finished calculation.", "known_error": "In tests in HSE06 on a few centres, the largest coupling of the atom with the most spin changed by up to 7% in a cell twice as large (5 centres, in SiC, AlN, Si₃N₄ and HfO₂), by up to 3% with a higher cutoff and finer grids (9 centres), and by under 1% when relaxed further (10). In the first two of those tests, weaker couplings changed by up to 11% and 6%. All of those were at the Γ point. For five more centres in smaller cells of InGaZnO₄, In₂O₃ and ZnO, three of them at a mean-value point, the higher cutoff and finer grids changed none by over 4%. In narrower gaps the spin reaches further, and the errors are larger: for Se⁺ in Si, in PBEsol, 512 sites on a mesh changed the nearest Si's coupling by about 20%, and a weaker one by over a factor of two. Each PAW file was tested on a few small radicals or free ions, against all-electron X2C in PySCF in the same functional, with the coupling's operator by our own code. Each isotope below has VASP's error in a for the worst test with s-like spin, and for the worst with pure p or d spin, whose a comes from polarisation alone, where there was such a test. Those errors are percentages of the all-electron HSE06 value, and a positive one lies on the side away from zero. With p or d spin, much of r²SCAN's and PBEsol's difference from HSE06 in a is this error in the core's treatment, so b and the atoms' spins compare the functionals more fairly. The field gradients weren't tested in that way. Quadrupole couplings of B, Zn, Ga, Ge and In may be somewhat off. Searching 61 defects again, with three times the random moves, found a lower state at 7 of their 183 stable charges (4%).", "definitions": "Couplings are for H = S·A·I, with the state's whole spin S, and include the sign of the isotope's magnetic moment. The isotropic part a is the contact term. The axial part b is half of the dipolar principal value of largest size, so an axial tensor has a + 2b along its axis and a − b across it. At g = 2, 28.0 MHz splits a line by 1 mT. Vzz is the electric field gradient's principal value of largest size, and η is |Vxx − Vyy|/|Vzz|. In the methods other than HSE06, b and Vzz are from the principal values whose axes lie nearest to HSE06's. An atom's spin is the net spin, in electrons, of all the space that is nearer to it than to any other atom, so a vacancy's is shared among its neighbours. The parts by angular momentum are those within its PAW sphere, which misses much of a diffuse orbital and can take in some of a neighbour's. Places are in Å from the defect's middle. They and the axes are in the Cartesian frame of the primitive cell below. A small v is a vacancy.", "notes": ["The quadrupole coupling of Al may be somewhat too small, through its PAW file."], "structure_in_HSE06": {"in_words": "A 4-fold site of N is empty.", "atoms_as_element_x_y_z_spin": ["Al -1.55 0.79 0.63 0.17", "Al 1.55 0.90 0.50 0.13", "Al -0.10 -1.75 0.64 0.17", "Al 0.08 0.05 -1.91 0.17"]}, "spin_on_all_atoms_by_element": {"HSE06": {"Al": 0.72, "N": 0.28}, "DD-PBE0": {"Al": 0.72, "N": 0.28}, "r²SCAN": {"Al": 0.71, "N": 0.29}, "PBEsol": {"Al": 0.71, "N": 0.29}, "PBEsol on the mesh": {"Al": 0.71, "N": 0.29}}, "isotopes": {"²⁷Al": {"I": "5/2", "γ/2π_MHz/T": 11.103, "Q_barn": 0.1466, "natural_abundance_percent": 100.0, "tests_on_radicals": {"with s-like spin": {"all_electron_a_in_HSE06_MHz": 640, "VASP's_error_percent": {"HSE06": -1, "r²SCAN": -5, "PBEsol": 0}}, "with pure p spin": {"all_electron_a_in_HSE06_MHz": -118, "VASP's_error_percent": {"HSE06": 4, "r²SCAN": 11, "PBEsol": -4}}, "VASP's_error_in_b_in_HSE06_percent": 0}}, "¹⁴N": {"I": "1", "γ/2π_MHz/T": 3.078, "Q_barn": 0.02044, "natural_abundance_percent": 99.632, "tests_on_radicals": {"with s-like spin": {"all_electron_a_in_HSE06_MHz": 127, "VASP's_error_percent": {"HSE06": 2, "r²SCAN": 13, "PBEsol": 5}}, "with pure p spin": {"all_electron_a_in_HSE06_MHz": 26.2, "VASP's_error_percent": {"HSE06": 6, "r²SCAN": 67, "PBEsol": 22}}, "VASP's_error_in_b_in_HSE06_percent": 3}}}, "about_the_shells": "No symmetry was imposed on the runs. The approximate point group has those of the crystal's operations that keep the nearby atoms within 0.07 Å (0.2 Å in a flexible network, if its bonds match), and the main spins and their couplings within 15%, in HSE06 or on a mesh if one was run. Spins and tensors are averaged over it, since the supercell and its k-point often have less symmetry than the defect. Where they split like nuclei by more than that, the group found is too low. A shell is the nuclei of one element that lie about as far from the defect's middle and whose principal values match within about 5% of the largest, by symmetry or by chance. Its values are their mean, and its place, neighbours and axis are those of one of them. Only the defect's own atoms, those with the most spin and the most strongly coupled are given, and none that lies nearly as close to the defect's image in the next cell. The values are for one frozen structure, whose spin can be gathered on fewer atoms than ESR finds. A real centre that hops or tunnels between like distortions shows their average, and one on another of the host's sites may differ.", "approximate_point_group": "Cs", "shells": [{"nucleus": "²⁷Al", "count": 1, "role": "the one with the most spin in HSE06", "place_Å": "0.08 0.05 -1.91", "neighbours": "3 N at 1.88 to 1.90 Å", "spin_on_each_atom": {"HSE06": 0.172, "DD-PBE0": 0.171, "r²SCAN": 0.173, "PBEsol": 0.165, "PBEsol on the mesh": 0.158}, "spin_in_its_sphere_in_HSE06": {"s": 0.021, "p": 0.035, "d": 0.008}, "isotropic_a_MHz": {"HSE06": 195, "DD-PBE0": 196, "r²SCAN": 207, "PBEsol": 194, "PBEsol on the mesh": 184}, "axial_b_MHz": {"HSE06": 15.2, "DD-PBE0": 15.2, "r²SCAN": 15.6, "PBEsol": 14.2, "PBEsol on the mesh": 13.4}, "principal_values_in_HSE06_MHz": [226, 182, 179], "axis_of_b_in_HSE06": "0.29 0.17 0.94", "quadrupole_coupling_eQVzz/h_MHz": {"HSE06": 8.66, "DD-PBE0": 8.68, "r²SCAN": 8.03, "PBEsol": 8.47, "PBEsol on the mesh": 8.6}, "η_in_HSE06": 0.58}, {"nucleus": "²⁷Al", "count": 3, "place_Å": "-1.55 0.79 0.63", "from_the_nearest_atom_with_the_most_spin_Å": 3.12, "neighbours": "3 N at 1.89 to 1.93 Å", "spin_on_each_atom": {"HSE06": 0.154, "DD-PBE0": 0.153, "r²SCAN": 0.153, "PBEsol": 0.146, "PBEsol on the mesh": 0.147}, "spin_in_its_sphere_in_HSE06": {"s": 0.018, "p": 0.029, "d": 0.009}, "isotropic_a_MHz": {"HSE06": 163, "DD-PBE0": 164, "r²SCAN": 167, "PBEsol": 158, "PBEsol on the mesh": 166}, "axial_b_MHz": {"HSE06": 14.0, "DD-PBE0": 13.9, "r²SCAN": 14.5, "PBEsol": 12.4, "PBEsol on the mesh": 12.5}, "principal_values_in_HSE06_MHz": [191, 150, 149], "axis_of_b_in_HSE06": "-0.54 0.84 -0.01", "quadrupole_coupling_eQVzz/h_MHz": {"HSE06": 7.2, "DD-PBE0": 7.22, "r²SCAN": 6.77, "PBEsol": 7.16, "PBEsol on the mesh": 7.03}, "η_in_HSE06": 0.36}, {"nucleus": "¹⁴N", "count": 1, "place_Å": "1.61 0.93 -2.55", "from_the_nearest_atom_with_the_most_spin_Å": 1.88, "neighbours": "4 Al at 1.88 to 1.89 Å", "spin_on_each_atom": {"HSE06": 0.059, "DD-PBE0": 0.059, "r²SCAN": 0.061, "PBEsol": 0.059, "PBEsol on the mesh": 0.057}, "spin_in_its_sphere_in_HSE06": {"s": 0.008, "p": 0.033}, "isotropic_a_MHz": {"HSE06": 25.3, "DD-PBE0": 25.2, "r²SCAN": 27.3, "PBEsol": 24.5, "PBEsol on the mesh": 24.7}, "core's_part_of_a_in_HSE06_MHz": -2.16, "axial_b_MHz": {"HSE06": 2.67, "DD-PBE0": 2.68, "r²SCAN": 2.79, "PBEsol": 2.59, "PBEsol on the mesh": 2.45}, "principal_values_in_HSE06_MHz": [30.6, 22.7, 22.4], "axis_of_b_in_HSE06": "-0.47 -0.27 0.84", "quadrupole_coupling_eQVzz/h_MHz": {"HSE06": -0.1, "DD-PBE0": -0.1, "r²SCAN": -0.09, "PBEsol": -0.08, "PBEsol on the mesh": -0.06}, "η_in_HSE06": 0.59}, {"nucleus": "²⁷Al", "count": 1, "place_Å": "1.57 0.91 -4.43", "from_the_nearest_atom_with_the_most_spin_Å": 3.05, "neighbours": "4 N at 1.88 to 1.89 Å", "spin_on_each_atom": {"HSE06": 0.009, "DD-PBE0": 0.009, "r²SCAN": 0.009, "PBEsol": 0.01, "PBEsol on the mesh": 0.01}, "spin_in_its_sphere_in_HSE06": {"s": 0.002, "p": 0.003, "d": 0.001}, "isotropic_a_MHz": {"HSE06": 20.2, "DD-PBE0": 20.4, "r²SCAN": 22.1, "PBEsol": 22.6, "PBEsol on the mesh": 23.9}, "axial_b_MHz": {"HSE06": 1.68, "DD-PBE0": 1.68, "r²SCAN": 1.78, "PBEsol": 1.69, "PBEsol on the mesh": 1.73}, "principal_values_in_HSE06_MHz": [23.5, 18.6, 18.4], "axis_of_b_in_HSE06": "0.25 0.14 0.96", "quadrupole_coupling_eQVzz/h_MHz": {"HSE06": 1.61, "DD-PBE0": 1.61, "r²SCAN": 1.61, "PBEsol": 1.61, "PBEsol on the mesh": 1.59}, "η_in_HSE06": 0.51}, {"nucleus": "¹⁴N", "count": 2, "place_Å": "-1.57 0.90 2.53", "from_the_nearest_atom_with_the_most_spin_Å": 4.82, "neighbours": "4 Al at 1.88 to 1.90 Å", "spin_on_each_atom": {"HSE06": 0.037, "DD-PBE0": 0.037, "r²SCAN": 0.038, "PBEsol": 0.036, "PBEsol on the mesh": 0.035}, "spin_in_its_sphere_in_HSE06": {"s": 0.005, "p": 0.018}, "isotropic_a_MHz": {"HSE06": 15.0, "DD-PBE0": 15.0, "r²SCAN": 16.5, "PBEsol": 14.2, "PBEsol on the mesh": 14.5}, "core's_part_of_a_in_HSE06_MHz": -1.19, "axial_b_MHz": {"HSE06": 1.56, "DD-PBE0": 1.56, "r²SCAN": 1.65, "PBEsol": 1.47, "PBEsol on the mesh": 1.41}, "principal_values_in_HSE06_MHz": [18.1, 13.5, 13.4], "axis_of_b_in_HSE06": "-0.37 0.52 0.77", "quadrupole_coupling_eQVzz/h_MHz": {"HSE06": 0.18, "DD-PBE0": 0.18, "r²SCAN": 0.19, "PBEsol": 0.19, "PBEsol on the mesh": 0.19}, "η_in_HSE06": 0.86}, {"nucleus": "¹⁴N", "count": 2, "place_Å": "-3.14 -0.01 -0.01", "from_the_nearest_atom_with_the_most_spin_Å": 3.74, "neighbours": "4 Al at 1.88 to 1.89 Å", "spin_on_each_atom": {"HSE06": 0.033, "DD-PBE0": 0.033, "r²SCAN": 0.034, "PBEsol": 0.032, "PBEsol on the mesh": 0.032}, "spin_in_its_sphere_in_HSE06": {"s": 0.004, "p": 0.018}, "isotropic_a_MHz": {"r²SCAN": 14.3, "PBEsol": 11.8, "PBEsol on the mesh": 13.8}, "core's_part_of_a_in_HSE06_MHz": -1.19, "axial_b_MHz": {"HSE06": 1.54, "DD-PBE0": 1.54, "r²SCAN": 1.6, "PBEsol": 1.41, "PBEsol on the mesh": 1.37}, "principal_values_in_HSE06_MHz": [16.3, 11.7, 11.6], "axis_of_b_in_HSE06": "0.96 -0.19 0.21", "quadrupole_coupling_eQVzz/h_MHz": {"HSE06": -0.16, "DD-PBE0": -0.16, "r²SCAN": -0.16, "PBEsol": -0.17, "PBEsol on the mesh": -0.14}, "η_in_HSE06": 0.87}, {"nucleus": "²⁷Al", "count": 2, "place_Å": "-1.56 2.70 3.09", "from_the_nearest_atom_with_the_most_spin_Å": 5.89, "neighbours": "4 N at 1.88 to 1.90 Å", "spin_on_each_atom": {"HSE06": 0.006, "DD-PBE0": 0.006, "r²SCAN": 0.006, "PBEsol": 0.007, "PBEsol on the mesh": 0.006}, "spin_in_its_sphere_in_HSE06": {"s": 0.001, "p": 0.002, "d": 0.001}, "isotropic_a_MHz": {"HSE06": 9.81, "DD-PBE0": 9.9, "r²SCAN": 10.8, "PBEsol": 10.5, "PBEsol on the mesh": 10.4}, "axial_b_MHz": {"HSE06": 1.02, "DD-PBE0": 1.02, "r²SCAN": 1.09, "PBEsol": 1.08, "PBEsol on the mesh": 1.08}, "principal_values_in_HSE06_MHz": [11.8, 8.92, 8.66], "axis_of_b_in_HSE06": "0.28 0.96 0.01", "quadrupole_coupling_eQVzz/h_MHz": {"HSE06": 1.98, "DD-PBE0": 1.98, "r²SCAN": 1.95, "PBEsol": 1.93, "PBEsol on the mesh": 1.89}, "η_in_HSE06": 0.37}, {"nucleus": "¹⁴N", "count": 2, "place_Å": "1.57 2.71 -0.01", "from_the_nearest_atom_with_the_most_spin_Å": 3.59, "neighbours": "4 Al at 1.88 to 1.90 Å", "spin_on_each_atom": {"HSE06": 0.024, "DD-PBE0": 0.024, "r²SCAN": 0.024, "PBEsol": 0.023, "PBEsol on the mesh": 0.023}, "spin_in_its_sphere_in_HSE06": {"s": 0.003, "p": 0.013}, "isotropic_a_MHz": {"HSE06": 9.13, "DD-PBE0": 9.11, "r²SCAN": 9.78, "PBEsol": 8.55, "PBEsol on the mesh": 9.69}, "core's_part_of_a_in_HSE06_MHz": -0.82, "axial_b_MHz": {"HSE06": 1.07, "DD-PBE0": 1.07, "r²SCAN": 1.1, "PBEsol": 1.0, "PBEsol on the mesh": 0.92}, "principal_values_in_HSE06_MHz": [11.3, 8.07, 8.05], "axis_of_b_in_HSE06": "0.49 0.86 0.17", "quadrupole_coupling_eQVzz/h_MHz": {"HSE06": 0.19, "DD-PBE0": 0.19, "r²SCAN": 0.2, "PBEsol": 0.21, "PBEsol on the mesh": 0.18}, "η_in_HSE06": 0.79}], "agreement_between_methods": {"about": "Each is against HSE06. The overlap is 1 − Σ|s − s′|/Σ(|s| + |s′|) over all atoms, and is 1 where their spins are the same. The counts and the mean are over the shells above that have a principal value of 5 MHz or more in HSE06, and the mean is of the changes' sizes, in the principal value whose axis lies nearest to that of HSE06's largest. DD-PBE0 has nearly HSE06's share of exact exchange in this host, so their agreement is little test.", "DD-PBE0": {"overlap_of_the_atoms'_spins": 1.0, "shells_with_the_same_sign_of_a": "8 of 8", "same_strongest_shell": true, "mean_change_in_the_largest_principal_value_percent": 0}, "r²SCAN": {"overlap_of_the_atoms'_spins": 0.99, "shells_with_the_same_sign_of_a": "8 of 8", "same_strongest_shell": true, "mean_change_in_the_largest_principal_value_percent": 7}, "PBEsol": {"overlap_of_the_atoms'_spins": 0.96, "shells_with_the_same_sign_of_a": "8 of 8", "same_strongest_shell": true, "mean_change_in_the_largest_principal_value_percent": 6}}, "host_crystal": {"space_group": "P6_3mc", "primitive_cell_Å": ["3.1071 0.0000 0.0000", "-1.5536 2.6908 0.0000", "0.0000 0.0000 4.9789"], "supercell_matrix": [[-4, 0, 0], [1, -2, 2], [2, 5, 0]], "nearest_image_Å": 12.4}, "run_times": ["a rough start in PBEsol or PBEsol+U, an HSE06 relaxation, and the couplings in HSE06 and then in the three other methods, and in PBEsol on a mesh, in VASP (159 atoms): 2,252 s on 16 vCPUs (AMD EPYC)."]}